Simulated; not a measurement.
{"formula": "Sc2OCl2", "space_group": "C2/m", "property": "relaxed structure and formation energy", "method": {"name": "r²SCAN+rVV10", "program": "dft", "known_error": "On layered crystals in our tests, it missed measured formation enthalpies by 0.08 eV per atom and volumes by 1.9% on average. Its competing phases and elements may have used any of our builds. Put on one zero, their energies agreed within 0.13 meV per atom in nine of ten, but about one magnetic run in fifty ended in another state."}, "notes": ["The hull is built from a list of measured and predicted phases of these elements, in the same method. Most of those were relaxed by a learned potential and then loosely by DFT, which in a few left the potential's cell as it was.", "In our tests the cohesive energies of 22 transition metals missed by 0.4 eV per atom on average, and a compound carries its elements' errors in proportion.", "A label such as Sc1 counts that element's sites, in the structure's order.", "The formation energy is relative to hcp Sc (ferromagnetic in r²SCAN+rVV10, unlike the real metal; the moments lower that metal by about 40 meV per Sc atom), O₂ molecules and Cl₂ molecules.", "Our list of phases has no other structure of this formula, so none was compared.", "r²SCAN+rVV10 can choose the wrong magnetic order, or give one to a crystal that really has none."], "caution": "Some of these results are doubtful; see the notes after them.", "values": {"formation_energy_eV_per_atom": -2.689, "energy_above_hull_meV_per_atom": 13, "cohesive_energy_eV_per_atom": 5.47, "band_gap_eV": 0.33, "gap_is_direct": false, "least_direct_gap_eV": 0.38, "density_g_per_cm3": 3.0, "volume_Å3_per_atom": 19.55, "magnetic_order": "ferrimagnetic", "kind_of_order_is_decided_in_this_method": false, "net_moment_μB_per_formula_unit": 0.0, "dimensions_of_bonding": 2, "is_polar": false, "nearest_neighbours_Å": {"Sc–O": 2.04, "Sc–Cl": 2.58}, "neighbours": {"Sc1": "1 O at 2.04 Å, 3 Cl (1 at 2.58 and 2 at 2.61 Å) and 9 Sc at 3.35 to 3.67 Å", "Sc2": "3 O (1 at 2.05 and 2 at 2.10 Å), 3 Cl (2 at 2.63 and 1 at 2.66 Å) and 9 Sc at 3.24 to 3.67 Å", "O": "4 Sc (1 at 2.04, 1 at 2.05 and 2 at 2.10 Å)", "Cl1": "3 Sc (1 at 2.58 and 2 at 2.63 Å)", "Cl2": "3 Sc (2 at 2.61 and 1 at 2.66 Å)"}, "lowest_mixture_of_other_formulas": [{"formula": "ScOCl", "space_group": "R-3m", "share_of_atoms": 0.48, "formation_energy_eV_per_atom": -3.345, "structure_is_by_analogy": true}, {"formula": "Sc2Cl3", "space_group": "C2/m", "share_of_atoms": 0.4, "formation_energy_eV_per_atom": -2.083, "structure_is_by_analogy": true}, {"formula": "Sc2O", "space_group": "I4_1/amd", "share_of_atoms": 0.12, "formation_energy_eV_per_atom": -2.188, "structure_is_from": "OQMD"}], "energy_above_that_mixture_meV_per_atom": 13}, "structure": {"cell": {"a": 17.978, "b": 3.545, "c": 6.177, "beta": 96.58}, "sites": [["Sc", "4i", 0.1753, 0, 0.3844], ["Sc", "4i", 0.3219, 0, 0.0936], ["O", "4i", 0.2071, 0, 0.0776], ["Cl", "4i", 0.0898, 0, 0.6917], ["Cl", "4i", 0.4182, 0, 0.798]], "relaxed_in": "r²SCAN+rVV10", "before_relaxation": {"source": "a calculated one from the Alexandria database", "space_group": "C2/m", "cell": {"a": 19.566, "b": 3.592, "c": 6.172, "beta": 97.29}, "sites": [["Sc", "4i", 0.1792, 0, 0.3829], ["Sc", "4i", 0.3169, 0, 0.0995], ["O", "4i", 0.2107, 0, 0.0799], ["Cl", "4i", 0.1005, 0, 0.6895], ["Cl", "4i", 0.4065, 0, 0.801]]}}, "notes_on_the_results": {"notes": ["DFT reaches this structure both by itself and after a learned potential has taken the relaxation's first steps. No distortion of lower symmetry was looked for, except any that an order of spins or orbitals brings, so the crystal may be unstable against one.", "Through its 1 O and 3 Cl, Sc1 shares edges with 2 Sc, and corners with 5 Sc (Sc–O/Cl–Sc 86 to 110°). Through its 3 O and 3 Cl, Sc2 shares edges with 6 Sc, and corners with 3 Sc (Sc–O/Cl–Sc 90 to 110°).", "The strongest bonds, judged by their lengths, form layers, and the shortest contact between those is Cl–Cl at 3.63 Å.", "The magnetic order is undecided, since a rougher run with opposed spins, which are slight within the atomic spheres, ended near or below parallel spins and wasn't followed up.", "The band gap is indirect, from a point near k = (1, 0.27, −0.5) to a point near k = (0.78, 0, −0.31). Both edges of the gap belong to the spin of the positive moments. The least direct gap within one spin lies at a point near k = (0.67, 0, −0.29). Here k is in the reciprocal axes of the conventional cell.", "In r²SCAN+rVV10, a gap as narrow as this crystal's is often half the real one, or less."]}, "run_times": {"relaxation_and_ground_state": ["The learned potential PET-MAD, first guess at the structure, which DFT may not use (10 atoms): 17 s on 4 vCPUs (AMD EPYC).", "r²SCAN+rVV10 single point, 3 runs (10 atoms): from 8 s (135 k-points, light settings) to 25 s (60 k-points, spin-polarised) on 4 vCPUs (AMD EPYC), summing to 47 s.", "r²SCAN+rVV10 single point, 16 runs (spin-polarised): from 6 s (10 atoms, 135 k-points, light settings) to 27 s (20 atoms, 60 k-points, light settings) on 16 vCPUs, summing to 4.5 min.", "r²SCAN+rVV10 relaxation, 12 runs: from 7 s (10 atoms, 288 k-points, 2 steps) to 67 s (20 atoms, 144 k-points, spin-polarised, 2 steps) on 16 vCPUs (AMD EPYC), summing to 5.5 min.", "r²SCAN+rVV10 single point with band energies, 2 runs (10 atoms, 288 k-points, spin-polarised): 22 s (bands at 35 k-points) and 27 s (bands at 207 k-points) on 16 vCPUs (AMD EPYC).", "Together these used 2.9 vCPU-hours."]}}